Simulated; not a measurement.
{"formula": "CaMg2F6", "space_group": "C2/m", "property": "orbital make-up of the electronic states", "method": {"name": "r²SCAN, with Löwdin's projections of the states", "program": "our DFT code", "known_error": "In our tests on 61 crystals, our DFT code and VASP agreed within 0.05 eV on a centre and 1 point on a share nine times in ten, but another choice of orbitals often changes a share by 10 to 60% of itself, and typically moves a centre by 0.1 eV, or by 0.3 for an early metal's d and 0.7 for a metal's p."}, "notes": ["Our DFT code projects the states on free atoms' orbitals, made orthogonal by Löwdin's method, and our own script averages over energy, so counts and shares are approximate.", "A shell's centre is the mean energy of the middle 80% of its filled states, over all its element's atoms, and its marks are the means around their 10% and 90% points. Its count includes its share of the bonds, so a formally empty shell has one too.", "What a shell has below the lowest energy that is counted, as in the 2s bands of N, O and F, is left out, so its count can be short.", "Energies are from the valence-band top, and states are counted down to −12 eV. A shell may have gaps between its marks, so its centre is a mean and needn't be a level. Weight in a distant band can pull a mark far out, and the centre too.", "The shares of the highest filled and the lowest empty state are means over any states that are degenerate with them. Those within 0.3 eV can differ, since a flatter band nearby can outweigh that state.", "The empty d shell of Ca is projected on for the shares, and not for the counts.", "The d shell of Ca is wide enough to take in part of the neighbours' states, so its weight in the filled states can be too high.", "The remaining notes are on the crystal's structure and ground state.", "The gap of a halide in r²SCAN is typically 25 to 35% too narrow, by our tests."], "caution": "Some of these results are doubtful; see the notes after them.", "values": {"filled_shells": {"F 2p": {"electrons_per_atom": 5.8, "centre_eV": -1.13, "lower_mark_eV": -2.6, "upper_mark_eV": -0.2}}, "shares_within_0.3_eV_of_the_valence_band_top_percent": {"F 2p": 99, "Ca 3d": 1, "the rest": 1}, "shares_within_0.3_eV_of_the_conduction_band_bottom_percent": {"Ca 3d": 4, "F 2p": 1, "the rest": 94}, "shares_of_the_highest_filled_state_percent": {"F 2p": 99, "the rest": 1}, "shares_of_the_lowest_empty_state_percent": {"Ca 3d": 4, "the rest": 96}}, "structure": {"cell": {"a": 9.929, "b": 3.816, "c": 7.023, "beta": 118.04}, "sites": [["Ca", "2a", 0, 0, 0], ["Mg", "4i", 0.1732, 0, 0.5976], ["F", "4i", 0.0158, 0, 0.69], ["F", "4i", 0.2926, 0, 0.4208], ["F", "4i", 0.3482, 0, 0.8833]], "relaxed_in": "r²SCAN", "starting_structure": "a calculated one from the Alexandria database"}, "ground_state": {"method": "r²SCAN", "program": "our DFT code", "energy_above_hull_meV_per_atom": 41, "magnetic_order": "none"}, "notes_on_the_results": {"notes": ["The rest of the states lies in shells that aren't named, such as most elements' outer s, or in no orbital, as between the atoms. At the conduction-band bottom it is so large that the named shells are a poor description. Most metals' empty p shells aren't projected on, so their neighbours' counts and shares take in part of that weight."]}, "run_times": {"this_property": ["Our DFT code, r²SCAN single point with density of states, 2 runs (9 atoms, 8×8×8 k-mesh, 17×17×17 k-mesh for the density of states): 28 to 29 s each on 16 vCPUs (AMD EPYC).", "Of these, the runs added for the analysis of the shells (methods run: r²SCAN) used 7.5 vCPU-minutes.", "Of these, the runs added for the analysis of the band edges (methods run: r²SCAN) used 7.7 vCPU-minutes.", "A calculation may also rest on runs that weren't added for it."]}}